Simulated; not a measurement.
{"formula": "ScB4", "space_group": "P4/mbm", "property": "surface energy and work function", "of": {"face": "(1 1 1)", "termination": "half a plane of Sc, with 2 B at 0.43 Å beneath it as cut"}, "method": {"name": "r²SCAN on a slab", "program": "dft", "known_error": "In our r²SCAN tests, work functions were 0.2 eV too low on average and up to 0.7 (37 faces of 16 crystals), and five elements' mean surface energies within 21% of measurement; compounds' are untested."}, "notes": ["The surface stress is rough: in our test on one face of a metal, it went from 0.8 to 1.9 N/m with the mesh and the thickness.", "The cut leaves half of one plane on each side, and a face that ends in a whole plane can have very different values.", "The slab is bare and stoichiometric. A learned potential (PET-OMat) chose its cut and starting positions, from which r²SCAN relaxed it. A reconstruction may have been missed, and no other thickness was tried."], "values": {"surface_energy_J_per_m2": 1.79, "work_function_eV": 3.72, "tensile_surface_stress_averaged_over_directions_N_per_m": 1.3, "outer_atoms_move_out_from_slab_middle_A": {"Sc": -0.47}}, "structure": {"cell": {"a": 6.933, "c": 3.905}, "sites": [["Sc", "4g", 0.1791, 0.6791, 0], ["B", "4e", 0, 0, 0.2021], ["B", "4h", 0.4142, 0.9142, 0.5], ["B", "8j", 0.0378, 0.1783, 0.5]], "relaxed_in": "r²SCAN", "starting_structure": "a calculated one from the Alexandria database", "slab": {"atoms": 80, "thickness_A": 12.2, "surface_cell": {"a": 7.96, "b": 7.96, "gamma": 76.1}}}, "ground_state": {"method": "r²SCAN", "program": "dft", "energy_above_hull_meV_per_atom": 24, "magnetic_order": "none"}, "notes_on_the_results": {"notes": ["The cut breaks 52.1 Sc–B (2.66 to 3.02 Å), 19.5 B–B (1.72 to 1.79 Å) and 9.8 Sc–Sc (3.51 to 3.60 Å) bonds per nm², for the two new faces together.", "Another cut of this face gives 1.86 J/m², as the mean of its two sides."]}, "run_times": {"this_property": ["The learned potential PET-OMat, first guess at the structure, which DFT may not use (20 atoms): 9 s on 4 vCPUs (AMD EPYC).", "The learned potential PET-OMat, screening and relaxations of candidate slabs, 5 runs: from 54 s (at most 112 atoms, 1 face) to 3.5 min (at most 112 atoms, 10 faces) on 16 vCPUs, summing to 9.2 min.", "r²SCAN relaxation in a fixed cell, 5 runs (cell with vacuum): from 32 s (60 atoms, 40 k-points, 6 steps) to 63 s (80 atoms, 25 k-points, 7 steps) on 16 vCPUs (AMD EPYC), summing to 3.9 min.", "r²SCAN single point, 8 runs: from 14 s (20 atoms, 1,120 k-points) to 61 s (80 atoms, 49 k-points, cell with vacuum) on 16 vCPUs (AMD EPYC), summing to 4.7 min.", "Together these used 4.8 vCPU-hours.", "These runs were for 5 cuts of its faces together."]}}